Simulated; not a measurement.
{"step": "Pt(CH3)F5* + H* → PtF5* + CH4*", "face": "Pt(111)", "about": "Part of a network of reactions for the thermal atomic layer deposition of Pt on itself. The slab was cut from the crystal at rev-vdW-DF2's lattice (a = 3.954 Å), and is 6.8 Å thick, with its lowest 50% of atoms held. In rev-vdW-DF2's tests of this slab with Cl, CO and an adatom, a finer k-mesh than the energies' moved an energy of adsorption by up to 0.02 eV (1.5%), a wider cell (where the site was the same) by 0.03 eV (1.7%), and more held layers by 0.04 eV (2.7%), where the percentages are of those energies' mean size.", "method": "Plane-wave PAW DFT in our DFT code. rev-vdW-DF2 made the structures and vibrations, from starts that learned potentials proposed, and r²SCAN+rVV10, optB88-vdW and RPBE are single points on those structures. optB88-vdW is close kin to rev-vdW-DF2, so their agreement shows little, and RPBE has no dispersion, so it binds large fragments too weakly. A star marks what is adsorbed. Each fragment is alone in its cell on a clean face, where a film that grows is crowded and rough. Energies are electronic, with no zero-point energy unless they say so. The slab is Pt76, with its lowest 38 atoms held, in a cell of 1.29 nm² by 25 Å, with a dipole correction. Its k-mesh is 2×2 shifted for structures and 3×3 shifted for energies, which are extrapolated from a Gaussian smearing of 0.2 eV. Each energy had a search for lower electronic states. rev-vdW-DF2's also tested for a magnet, and the other methods have spin only where it found one. Wavenumbers are with the slab held still, so by the reduced mass the stretch of a bond to one of its atoms is too low, by up to about half where that atom is much the lighter. Reactants and products are each at their lowest found, and apart, from runs that aren't among those timed here. Atoms count as bonded within 1.22 times the sum of their covalent radii plus 0.1 Å, and hollows of different stacking aren't told apart.", "search": "The learned potential PET-MAD began 18 scans and 40 guesses with the bonds half made, and refined the lowest, which it also tried at 24 other places. Another learned potential climbed from 32 copies of the lowest tops. DFT tried 1 of the lowest paths, and a lower one may exist. Moves between sites and conformers are taken to be faster than the step. One calculator jumped between all these structures, which is the likely cause of any warning on its trajectory's energy.", "known_errors": ["Against 15 barriers of small molecules on Ru, Rh, Ir and NiAl, derived from measurements (three are those of functionals that match molecular beams, one of them RPBE), the mean absolute error was 0.41 eV (46% of the mean size) in rev-vdW-DF2, 0.50 (55%) in r²SCAN+rVV10, 0.35 (39%) in optB88-vdW and 0.16 (18%) in RPBE. On average rev-vdW-DF2 put the 7 from the gas 0.56 eV (77%) too low, the 5 splittings on the surface 0.29 eV (31%) too low and the 3 recombinations 0.28 eV (22%) too high. In rev-vdW-DF2, 29 differences between them of over 0.2 eV (0.87 on average) were 58% off, and 86% had the right sign. So rev-vdW-DF2 missed our pass mark (0.2 eV and 25%, with differences under 50% off and 85% right in sign). RPBE met it. Trends between faces are barely tested. No measured case had a halogen, a precursor or a large ligand, or was on Mo or a silicide.", "In all 26 whole reactions that were checked against tabulated enthalpies (of metal halides, carbonyls and RuO₄), all four methods put the way from the gaseous precursor to the film too far uphill, by a mean 1.6 to 1.9 eV a molecule (47% to 57% of the mean size). Their spread doesn't show this error, and how it's shared among the steps is unknown.", "A random 162 steps were searched again on PET-MAD alone, about three times as hard and from another seed. In rev-vdW-DF2 its top was over 0.1 eV lower (about 14% of a typical barrier) in 24, and that much higher in 11. Only 10 of the lower ones were converged saddles that lead to the products, and those were at most 0.5 eV lower.", "As a test of the program alone, VASP made r²SCAN+rVV10 single points on the same structures for 1099 steps of smaller fragments without spin. Its barriers differed from our DFT code's by a mean 0.004 eV (0.6% of their mean size), and by at most 0.03."], "outcome": "The top is a saddle that was converged on DFT's forces, with a negative curvature along its mode. DFT relaxations from its two sides gave the structures before and after it. Those could stop at 0.05 eV/Å, so either may be a shelf and no true minimum. It's the highest point of a path of several stages, not all of which DFT followed.", "top_above_the_reactants_eV": {"rev-vdW-DF2": 1.82, "r²SCAN+rVV10": 1.95, "optB88-vdW": 1.79, "RPBE": 2.01, "range": "0.22 eV, 12% of their mean size (0.16 eV without RPBE)"}, "reaction_energy_eV": {"rev-vdW-DF2": 0.2, "r²SCAN+rVV10": 0.29, "optB88-vdW": 0.12, "RPBE": 0.21, "range": "0.17 eV, 83% of their mean size (0.17 eV without RPBE)", "signs": "agree"}, "rates": {"about": "By transition-state theory, at kT/h over the highest in free energy of the top and the two sides, with no tunnelling, diffusion or count of equivalent paths. Where two fragments meet, a constant is per site, and is to be multiplied by both coverages. The adsorbate's atoms vibrate harmonically on a rigid slab, with imaginary modes and those under 50 cm⁻¹ raised to that, which understates the entropy of what is loosely bound.", "°C": [200, 300, 400], "forward": {"rev-vdW-DF2_zero_point_change_to_the_top_eV": -0.07, "rev-vdW-DF2_prefactor_over_the_top_at_300_°C_per_s": "1.6e+12", "log10_rate_constant_per_s": {"rev-vdW-DF2": [-6.5, -3.2, -0.9], "r²SCAN+rVV10": [-7.9, -4.4, -1.9], "optB88-vdW": [-6.2, -2.9, -0.6], "RPBE": [-8.5, -4.8, -2.3], "range": [2.3, 1.9, 1.7], "range_without_RPBE": [1.7, 1.5, 1.3]}}, "backward": {"rev-vdW-DF2_zero_point_change_to_the_top_eV": -0.14, "rev-vdW-DF2_prefactor_over_the_top_at_300_°C_per_s": "1.1e+10", "log10_rate_constant_per_s": {"rev-vdW-DF2": [-5.6, -2.9, -1.0], "r²SCAN+rVV10": [-6.1, -3.3, -1.4], "optB88-vdW": [-6.1, -3.4, -1.4], "RPBE": [-7.5, -4.5, -2.4], "range": [1.9, 1.6, 1.4], "range_without_RPBE": [0.5, 0.5, 0.4]}}}, "in_rev-vdW-DF2": {"apart": {"Pt(CH3)F5*": "F to 1 Pt (×3)", "H*": "H to 3 Pt", "PtF5*": "Pt to 1 Pt; F to 1 Pt (×2)", "CH4*": "no bond to the slab"}, "along_the_path": {"before": {"eV_against_the_top_on_the_structures_mesh": -1.81, "parting_Pt1–C2_Å": 2.02, "forming_C2–H11_Å": 3.31, "bonded": "F to 1 Pt (×3); H to 1 Pt"}, "top": {"eV_against_the_top_on_the_structures_mesh": 0.0, "parting_Pt1–C2_Å": 2.18, "forming_C2–H11_Å": 1.39, "bonded": "F to 1 Pt (×3); H to 1 Pt"}, "after": {"eV_against_the_top_on_the_structures_mesh": -1.04, "parting_Pt1–C2_Å": 2.46, "forming_C2–H11_Å": 1.09, "bonded": "F to 1 Pt (×3)"}}, "at_the_top": {"bonds_to_the_slab_Å": {"F7–Pt(s)": [2.1], "F8–Pt(s)": [2.25], "F10–Pt(s)": [2.1], "H11–Pt(s)": [1.92]}, "own_bonds_Å": {"Pt1–C2": 2.18, "Pt1–F6": 1.92, "Pt1–F7": 2.01, "Pt1–F8": 2.11, "Pt1–F9": 1.92, "Pt1–F10": 2.01, "C2–H11": 1.39}, "bader_charge_e": -0.84, "bader_charges_e": {"Pt1": 1.62, "C2": -0.27, "F6": -0.52, "F7": -0.56, "F8": -0.56, "F9": -0.52, "F10": -0.56}, "work_function_eV": {"clean": 5.95, "with_it": 6.73}, "d_band_centre_of_the_bonded_atoms_when_clean_eV": -2.18, "largest_move_of_a_slab_atom_Å": 0.22, "wavenumbers_cm-1": "1206i 37 39 67 82 107 141 152 172 191 205 217 224 229 242 321 337 361 409 487 497 570 588 594 610 922 1017 1260 1345 1395 2763 2965 3069", "structure_Å": "Pt1 0.00 0.00 3.16; C2 -1.28 1.74 3.46; H3 -0.87 2.75 3.47; H4 -2.38 1.65 3.46; H5 -1.02 1.36 4.49; F6 -0.94 -1.10 4.42; F7 -1.49 -0.73 2.02; F8 1.16 -1.57 2.34; F9 1.33 0.58 4.42; F10 1.13 1.21 2.02; H11 -1.28 1.73 2.08; Pt(s) -1.30 -0.66 -0.07; Pt(s) 1.33 -1.79 0.11; Pt(s) 1.01 1.06 -0.07; Pt(s) -1.57 2.13 0.22"}}, "run_times": ["a search for a fragment's poses with the learned potential PET-MAD (86 atoms): 658 s on 16 vCPUs (AMD EPYC).", "a search for a step's saddles with the learned potential PET-MAD (87 atoms): 2,998 s on 16 vCPUs (AMD EPYC).", "rev-vdW-DF2 search for a saddle and its ends in our DFT code, with the learned potential PET-MAD choosing the steps (87 atoms): 697 s on 16 vCPUs (AMD EPYC).", "rev-vdW-DF2 relaxation of a slab in our DFT code (76 atoms): 85 s on 16 vCPUs (Intel Xeon).", "rev-vdW-DF2 single point on a slab in our DFT code, with a search for lower electronic states, 3 runs (76 to 87 atoms): 26 to 973 s each on 16 vCPUs (AMD EPYC, Intel Xeon).", "r²SCAN+rVV10 single point on a slab in our DFT code, with a search for lower electronic states, 2 runs (76 to 87 atoms): 201 to 302 s each on 16 vCPUs (AMD EPYC).", "optB88-vdW single point on a slab in our DFT code, with a search for lower electronic states, 2 runs (76 to 87 atoms): 106 to 144 s each on 16 vCPUs (AMD EPYC).", "RPBE single point on a slab in our DFT code, with a search for lower electronic states, 2 runs (76 to 87 atoms): 88 to 205 s each on 16 vCPUs (Intel Xeon).", "searches for saddles and their ends with a learned potential, and not DFT (87 atoms): 12 s on one shared H100.", "rev-vdW-DF2 force constants of an adsorbate by finite differences in our DFT code, 2 runs (87 atoms): 643 to 1,197 s each on 16 vCPUs (AMD EPYC, Intel Xeon)."]}